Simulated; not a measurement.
{"formula": "AgTiO(PO4)", "space_group": "C2/c", "property": "relaxed structure and formation energy", "method": {"name": "r²SCAN", "program": "dft", "known_error": "On oxides and halides in our tests, it missed measured formation enthalpies by 0.07 eV per atom and volumes by 1% on average. Its competing phases and elements may have used any of our builds. Put on one zero, their energies agreed within 0.13 meV per atom in nine of ten, but about one magnetic run in fifty ended in another state."}, "notes": ["A learned potential took the relaxation's first steps, and DFT finished it. No distortion of lower symmetry was looked for, except any that an order of spins or orbitals brings, so the crystal may be unstable against one.", "The hull is built from a list of measured and predicted phases of these elements, in the same method. Most of those were relaxed by a learned potential and then loosely by DFT, which in a few left the potential's cell as it was.", "In our tests the cohesive energies of 22 transition metals missed by 0.4 eV per atom on average, and a compound carries its elements' errors in proportion.", "A label such as O1 counts that element's sites, in the structure's order.", "The formation energy is relative to fcc Ag, ω-Ti (lower in r²SCAN than its usual form), black P (measured enthalpies usually start from red P or else from white P, which lies higher) and O₂ molecules.", "r²SCAN puts Cu's and Ag's filled d levels too high, so such a compound's gap is typically 0.8 to 1.5 eV too narrow, and can close."], "values": {"formation_energy_eV_per_atom": -2.356, "energy_above_hull_meV_per_atom": 27, "cohesive_energy_eV_per_atom": 5.5, "band_gap_eV": 1.83, "gap_is_direct": false, "least_direct_gap_eV": 1.88, "density_g_per_cm3": 4.74, "volume_Å3_per_atom": 11.67, "magnetic_order": "none", "dimensions_of_bonding": 3, "is_polar": false, "nearest_neighbours_Å": {"P–O": 1.54, "Ti–O": 1.86, "Ag–O": 2.28}, "neighbours": {"Ag": "7 O at 2.28 to 2.65 Å", "Ti": "6 O (2 at 1.86, 2 at 2.02 and 2 at 2.03 Å) [TiO₆ octahedron, angles 85 to 95°]", "P": "4 O at 1.54 Å", "O1": "2 Ti at 1.86 Å (146° apart) and 1 Ag at 2.28 Å", "O2": "1 P at 1.54 Å, 1 Ti at 2.03 Å (P–O–Ti 132°) and 2 Ag at 2.56 and 2.65 Å", "O3": "1 P at 1.54 Å, 1 Ti at 2.02 Å (P–O–Ti 148°) and 1 Ag at 2.47 Å"}, "shortest_distances_of_other_pairs_Å": {"Ag–Ti": 3.34, "Ti–Ti": 3.57, "Ag–Ag": 3.93}, "lowest_mixture_of_other_formulas": [{"formula": "AgTi2(PO4)3", "space_group": "R-3c", "share_of_atoms": 0.562, "formation_energy_eV_per_atom": -2.579, "structure_is_by_analogy": true}, {"formula": "Ag3PO4", "space_group": "C2/c", "share_of_atoms": 0.25, "formation_energy_eV_per_atom": -1.234, "structure_is_by_analogy": true}, {"formula": "TiO2", "space_group": "I4_1/amd", "share_of_atoms": 0.188, "formation_energy_eV_per_atom": -3.326, "structure_is_from": "the Materials Project"}], "energy_above_that_mixture_meV_per_atom": 27}, "structure": {"cell": {"a": 6.736, "b": 8.623, "c": 7.138, "beta": 115.73}, "sites": [["Ag", "4e", 0, 0.3269, 0.25], ["Ti", "4a", 0, 0, 0], ["P", "4e", 0, 0.6813, 0.25], ["O", "4e", 0, 0.0626, 0.25], ["O", "8f", 0.0853, 0.2158, 0.6233], ["O", "8f", 0.1859, 0.4256, 0.8972]], "relaxed_in": "r²SCAN", "before_relaxation": {"source": "a calculated one from the Alexandria database", "space_group": "C2/c", "cell": {"a": 6.881, "b": 8.678, "c": 7.261, "beta": 116.18}, "sites": [["Ag", "4e", 0, 0.324, 0.25], ["Ti", "4a", 0, 0, 0], ["P", "4e", 0, 0.6794, 0.25], ["O", "4e", 0, 0.0603, 0.25], ["O", "8f", 0.0788, 0.2176, 0.6205], ["O", "8f", 0.1868, 0.4285, 0.8921]]}}, "notes_on_the_results": {"notes": ["Through its 7 O, Ag shares edges with 2 Ag, 4 Ti and 1 P, and corners with 4 P. Through its 6 O, Ti shares edges with 4 Ag, and corners with 2 Ti (Ti–O–Ti 146°) and 4 P. Through its 4 O, P shares an edge with 1 Ag, and corners with 4 Ag and 4 Ti.", "Another structure of this formula, one from the Materials Project in space group Pna2_1, lies 10 meV per atom below the crystal. That structure has a formation energy of −2.366 eV per atom and 13.0 Å³ per atom, and is listed with 64 atoms in its primitive cell. On its own mesh of k-points, that structure's gap is 2.8 eV in r²SCAN.", "The Ag₃PO₄ in the mixture lies 12 meV per atom below a measured form, which is in space group P-43n (COD 1007043).", "The TiO₂ in the mixture lies 14 meV per atom below its usual form, which is in space group P4_2/mnm (COD 9001681).", "No moments survive from a start with parallel spins.", "The band gap is indirect, from Γ to the zone-boundary point k = (0.5, 0.5, 0). The least direct gap lies at a point near k = (0.14, 0, 0.01). Here k is in the reciprocal axes of the conventional cell."]}, "run_times": {"relaxation_and_ground_state": ["The learned potential PET-MAD, first guess at the structure, which DFT may not use (16 atoms): 21 s on 4 vCPUs (Intel Xeon).", "r²SCAN single point (16 atoms, 48 k-points, spin-polarised): 15 s on 4 vCPUs (AMD EPYC).", "r²SCAN single point (16 atoms, 245 k-points): 8 s on 16 vCPUs (AMD EPYC).", "r²SCAN relaxation (16 atoms, 48 k-points, 6 steps): 9 s on 16 vCPUs (AMD EPYC).", "r²SCAN single point with band energies (16 atoms, 48 k-points, bands at 108 k-points): 7 s on 16 vCPUs (AMD EPYC).", "r²SCAN single point with band energies (16 atoms, 48 k-points, bands at 23 k-points): 10 s on 4 vCPUs (AMD EPYC).", "Together these used 9.5 vCPU-minutes."]}}